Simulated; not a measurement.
{"reaction": "Lu(NH2)3 → Lu(NH2)2 + NH2", "what": "Loss of NH2 from triamidolutetium as a radical, in the gas", "ligands": {"NH2": "amido"}, "about": "Each species is calculated as one uncharged molecule in vacuum, in its lowest form found, whatever its form in a real solid, liquid or vapour. Molecules are chosen to fill series, and some have never been made.", "series": ["Loss of NH2 from M(NH2)3 as a radical, in the gas", "Loss of X from LuX3 as a radical, in the gas"], "method": {"program": "Our DFT code, in Gaussian basis sets, with all electrons and scalar relativity (X2C).", "structures": "Shapes, conformers and spins were searched with the learned potential OrbMol-v2. The lowest few of each spin were then relaxed in PBE0-D3(BJ), which also gave the harmonic vibrations. That used x2c-TZVPPall on C and H, and the energies' basis on other atoms.", "energies": "Single points on those structures, each with a search for lower electronic states, in x2c-TZVPPall (quadruple zeta from K on) with added diffuse functions, and with no counterpoise correction. Open shells are unrestricted, and so is a singlet where that lowers it. Each species has the spin that is lowest in ωB97M-V, which is the main method. ωB97M(2) is a double hybrid. Its second-order term can fail badly for a partly filled d shell, above all in the first row.", "CCSD(T)": "On restricted Hartree–Fock orbitals, in x2c-TZVPPall, plus MP2's change on going to x2c-QZVPPall with added diffuse functions. Hf to Hg instead have cc-pwCVTZ-PP and cc-pwCVQZ-PP, with core potentials. The valence is correlated, with any shells just under it, and the rest is frozen. It isn't extrapolated to a complete basis.", "ωB97M-V in PySCF": "A repeat in a second code, PySCF, on the same structures, in def2-TZVPPD, which has core potentials beyond Kr and otherwise no relativity.", "thermal_terms": "An ideal gas at 1 bar, of rigid rotors with PBE0-D3(BJ)'s unscaled harmonic vibrations. The entropy of modes under about 100 cm⁻¹ is damped by Grimme's formula. Only one conformer counts, so entropies and free energies of floppy molecules are rough. All the methods share these terms, and the spin–orbit shift.", "charges_and_bond_orders": "Intrinsic charges and spin populations come from our DFT code's own form of intrinsic atomic orbitals, and bond orders are Wiberg–Mayer indices in similar orbitals.", "spin_orbit_coupling": "Its shift is that of self-consistent two-component PBE0, in a triple-zeta basis with spin–orbit core potentials on heavy atoms. A light degenerate radical has its first-order lowering instead, and a free F, Cl or Br atom has its hydride's shift plus that lowering (an atom's from our DFT code's built-in PBE atom)."}, "check_against_measurements": "This reaction counts as unchecked, as the check had too few cases like it. On 30 measured transition metals' bond enthalpies (nearly all to F, Cl or methyl, and none of them to Zr or Hf), ωB97M-V is off by a mean of 18 kJ/mol (4.8%), and passes the marks that were set beforehand.", "check_of_the_search": "Of 139 random reactions that were searched again, with 2.5 times the effort and other random starts, 0 of 263 species and 2 of 32 saddles came out over 4 kJ/mol lower. The largest fall in a barrier was 41 kJ/mol (13%). The reaction enthalpies moved by a mean of 0.1 kJ/mol (0.04%). That leaves out 1 whose repeat hadn't ended.", "products_less_reactants": {"enthalpy_at_298_K_kJ_per_mol": {"ωB97M-V": 408.9, "PBE0-D3(BJ)": 386.3, "r²SCAN-D4": 386.9, "ωB97M(2)": 395.1, "CCSD(T)": 400.5, "ωB97M-V in PySCF": 409.2}, "agreement": "The 6 values agree on its sign. They span 23 kJ/mol, or 6% of ωB97M-V's.", "its_parts_kJ_per_mol": {"ωB97M-V electronic energy": 420.6, "spin–orbit shift": -0.3, "PBE0-D3(BJ) zero-point energy": -15.3, "heating to 298 K": 3.9}, "PBE0-D3(BJ)_entropy_at_298_K_J_per_mol_K": 167, "ωB97M-V_Gibbs_energy_at_1_bar_kJ_per_mol": {"298 K": 359, "500 K": 325, "700 K": 291}, "D3(BJ)_dispersion's_part_of_PBE0's_value_kJ_per_mol": 4.2}, "the_broken_bond_in_PBE0-D3(BJ)": {"ligand": "NH2", "distances_Å": {"Lu–N": 2.109}, "bond_order": 0.98, "relaxed_force_constant_N_per_m": 249, "ligand's_intrinsic_charge_e": -0.44, "ligand's_Bader_charge_e": -0.71, "electronic_energy_to_part_the_unrelaxed_fragments_kJ_per_mol": 400, "their_relaxation_afterwards_kJ_per_mol": {"the rest": -3, "the ligand": -1}}, "ceilings_on_the_rate": {"method": "A rough ceiling, as no path was searched: the equilibrium constant, times the rate at which the two products would rejoin if every collision of hard spheres 5 Å across did so, and at most kT/h. A barrier to rejoining, a change of spin or the need to line up makes the real rate lower, perhaps by powers of ten. It's the forward rate alone, in the high-pressure limit, so a small molecule at a reactor's pressure can be far slower, and a surface far faster. The rates aren't checked against measurements, and an error of 10 kJ/mol changes one 8-fold at 300 °C. The methods share their entropies, whose error can be tenfold too, and isn't in the spread.", "200 °C": {"log10_of_the_rate_per_s": {"ωB97M-V": -26.4, "PBE0-D3(BJ)": -23.9, "r²SCAN-D4": -23.9, "ωB97M(2)": -24.8, "CCSD(T)": -25.4}, "spread_across_methods_in_powers_of_ten": 2.5, "in_ωB97M-V": {"set_by": "the products' parting", "ΔH_kJ_per_mol": 408, "log10_of_the_prefactor_of_exp(−ΔH/RT)_per_s": 18.6}}, "300 °C": {"log10_of_the_rate_per_s": {"ωB97M-V": -18.5, "PBE0-D3(BJ)": -16.5, "r²SCAN-D4": -16.5, "ωB97M(2)": -17.3, "CCSD(T)": -17.8}, "spread_across_methods_in_powers_of_ten": 2.1, "in_ωB97M-V": {"set_by": "the products' parting", "ΔH_kJ_per_mol": 406, "log10_of_the_prefactor_of_exp(−ΔH/RT)_per_s": 18.5}}, "400 °C": {"log10_of_the_rate_per_s": {"ωB97M-V": -13.0, "PBE0-D3(BJ)": -11.3, "r²SCAN-D4": -11.3, "ωB97M(2)": -12.0, "CCSD(T)": -12.4}, "spread_across_methods_in_powers_of_ten": 1.8, "in_ωB97M-V": {"set_by": "the products' parting", "ΔH_kJ_per_mol": 405, "log10_of_the_prefactor_of_exp(−ΔH/RT)_per_s": 18.4}}}, "species": [{"species": "Lu(NH2)3", "name": "triamidolutetium", "formula": "H6LuN3", "spin": "singlet", "starts_relaxed": {"by the learned potential": 32, "by DFT, until clearly higher": 1}, "in_PBE0-D3(BJ)": {"bonds_to_the_centre": [{"ligand": "NH2", "count": 3, "distances_Å": {"Lu–N": 2.108}, "bond_order": 0.98, "relaxed_force_constant_N_per_m": 249, "ligand's_intrinsic_charge_e": -0.44}], "angles_degrees": {"N–Lu–N": [120]}, "centre's_charge_e": {"intrinsic": 1.33, "Bader": 2.12}, "dipole_moment_D": 0.0, "highest_filled_level_eV": -6.48, "orbital_gap_eV": 5.21, "zero_point_energy_kJ_per_mol": 189.6, "entropy_at_298_K_J_per_mol_K": 358, "strongest_harmonic_infrared_bands_[cm⁻¹,km/mol]": [[496, 421], [556, 386], [1552, 102], [3545, 16], [3627, 16]], "atoms_Å": "Lu 0.000 0.000 0.000; N 1.541 0.524 -1.340; H 2.539 0.444 -1.186; H 1.434 0.907 -2.270; N 0.475 -0.786 1.898; H 1.400 -0.955 2.273; H -0.174 -1.072 2.621; N -2.016 0.262 -0.558; H -2.835 0.048 -0.003; H -2.364 0.628 -1.436"}}, {"species": "Lu(NH2)2", "name": "diamidolutetium", "formula": "H4LuN2", "spin": "doublet", "⟨S²⟩_in_ωB97M-V": 0.75, "starts_relaxed": {"by the learned potential": 32, "by DFT, until clearly higher": 5}, "in_PBE0-D3(BJ)": {"bonds_to_the_centre": [{"ligand": "NH2", "count": 2, "distances_Å": {"Lu–N": 2.075}, "bond_order": 1.06, "relaxed_force_constant_N_per_m": 270, "ligand's_intrinsic_charge_e": -0.41}], "angles_degrees": {"N–Lu–N": [114]}, "centre's_charge_e": {"intrinsic": 0.82, "Bader": 1.4}, "centre's_intrinsic_spin_population": 0.96, "dipole_moment_D": 0.07, "highest_filled_level_eV": -4.25, "orbital_gap_eV": 2.41, "zero_point_energy_kJ_per_mol": 123.9, "entropy_at_298_K_J_per_mol_K": 331, "strongest_harmonic_infrared_bands_[cm⁻¹,km/mol]": [[462, 185], [552, 86], [578, 47], [1540, 116], [3625, 25]], "atoms_Å": "Lu 0.000 0.000 0.000; N 1.722 0.046 1.156; H 1.966 0.709 1.880; H 2.492 -0.612 1.094; N -1.353 1.517 0.418; H -2.245 1.654 -0.043; H -1.265 2.255 1.104"}}, {"species": "NH2", "name": "aminyl radical", "formula": "H2N", "smiles": "[NH2]", "spin": "doublet", "⟨S²⟩_in_ωB97M-V": 0.753}], "run_times": ["search over shapes, conformers and spins, with the learned potential OrbMol-v2, 3 runs (3 to 10 atoms): 13 to 70 s each on 4 vCPUs (AMD EPYC).", "PBE0-D3(BJ) relaxations and vibrations, in our DFT code, 3 runs (3 to 10 atoms): 11 to 726 s each on 4 vCPUs (AMD EPYC).", "single points in four functionals, with PBE0's charges and bond orders, in our DFT code, 3 runs (3 to 10 atoms): 13 to 111 s each on 4 vCPUs (AMD EPYC).", "PBE0 single points without and with spin–orbit coupling, in our DFT code, 3 runs (3 to 10 atoms): 6 to 53 s each on 4 vCPUs (AMD EPYC).", "CCSD(T) in a triple-zeta basis, and MP2 in a quadruple-zeta one, in our DFT code (10 atoms): 54 s on 16 vCPUs (AMD EPYC).", "CCSD(T) in a triple-zeta basis, and MP2 in a quadruple-zeta one, in our DFT code (7 atoms): 220 s on 8 vCPUs (AMD EPYC).", "CCSD(T) in a triple-zeta basis, and MP2 in a quadruple-zeta one, in our DFT code (3 atoms): 6 s on 4 vCPUs (AMD EPYC).", "PBE0-D3(BJ) single points of the two unrelaxed fragments, in our DFT code (7 atoms): 11 s on 4 vCPUs (AMD EPYC)."]}